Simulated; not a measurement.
{"formula": "Ti3GeO8", "space_group": "C222", "property": "Seebeck coefficient against doping and temperature", "of": {"carriers": "holes"}, "method": {"name": "Boltzmann equation at a constant relaxation time, on HSE06's bands with spin–orbit coupling, as our own script fitted them to its levels and r²SCAN's", "program": "The DFT code and BoltzTraP2 26.3.1", "known_error": "In our only tests with gaps over 1 eV in r²SCAN, on three oxides and TiCoSb, whose gaps reach 2.2 eV, it fell short of all 14 measured coefficients, typically by a third."}, "notes": ["BoltzTraP2 interpolated the bands from 258 k-points that symmetry leaves distinct, and misses further points near the edges by about 1 meV.", "Each mass is that of one parabolic band with as many holes and the same conductivity or Seebeck coefficient.", "The values without an axis are for grains of all orientations side by side.", "While one sign of carrier conducts, the coefficient depends on how the relaxation time changes with energy, and not on its length. The second set of values has scattering in proportion to the density of states, which in doped crystals missed measurements by more, nearly always falling short, and sometimes had the wrong sign.", "Doping only moves the Fermi level in the static crystal's bands, which is crude at 10²¹ per cm³. Phonon drag and polarons are left out, and whether the crystal can be so doped or so heated isn't calculated.", "The remaining notes are on the crystal's structure and ground state.", "The gap in r²SCAN is typically 20 to 30% too narrow, by our tests."], "caution": "Some of these results are doubtful; see the notes after them.", "structure": {"cell": {"a": 5.296, "b": 9.565, "c": 5.297}, "sites": [["Ti", "2a", 0, 0, 0], ["Ti", "4k", 0.25, 0.25, 0.7498], ["Ge", "2c", 0.5, 0, 0.5], ["O", "4g", 0, 0.2047, 0], ["O", "4h", 0, 0.301, 0.5], ["O", "8l", 0.2472, 0.4593, 0.7456]], "relaxed_in": "r²SCAN", "starting_structure": "a calculated one from the Alexandria database"}, "values": {"net_doping_per_cm3": [1e+18, 1e+19, 1e+20, 1e+21], "seebeck_coefficient_microvolt_per_K": {"300 K": [714, 516, 320, 141], "600 K": [815, 616, 419, 230], "900 K": [870, 672, 474, 280]}, "seebeck_coefficient_with_scattering_by_density_of_states_microvolt_per_K": {"300 K": [665, 467, 272, 104], "600 K": [765, 567, 370, 185], "900 K": [822, 623, 426, 234]}, "seebeck_coefficient_by_axis_microvolt_per_K": {"a": {"300 K": [733, 535, 339, 163], "600 K": [834, 636, 439, 247], "900 K": [884, 685, 487, 291]}, "b": {"300 K": [673, 475, 276, 78], "600 K": [742, 544, 346, 155], "900 K": [808, 609, 412, 224]}, "c": {"300 K": [736, 538, 342, 162], "600 K": [832, 633, 436, 243], "900 K": [878, 680, 482, 285]}}, "conductivity_over_relaxation_time_1e18_per_ohm_m_s": {"300 K": [0.0081, 0.081, 0.8, 7.2], "600 K": [0.0072, 0.072, 0.71, 7.0], "900 K": [0.007, 0.07, 0.7, 6.9]}, "conductivity_over_relaxation_time_by_axis_1e18_per_ohm_m_s": {"a": {"300 K": [0.008, 0.08, 0.8, 8.0], "600 K": [0.0085, 0.085, 0.85, 8.6], "900 K": [0.0089, 0.089, 0.89, 9.0]}, "b": {"300 K": [0.0079, 0.079, 0.77, 5.4], "600 K": [0.0044, 0.043, 0.43, 3.4], "900 K": [0.0031, 0.03, 0.3, 2.7]}, "c": {"300 K": [0.0082, 0.082, 0.82, 8.3], "600 K": [0.0087, 0.087, 0.87, 8.8], "900 K": [0.009, 0.09, 0.9, 9.1]}}, "fermi_level_below_the_valence_band_top_eV": {"300 K": [-0.15, -0.09, -0.03, 0.05], "600 K": [-0.36, -0.24, -0.12, 0.01], "900 K": [-0.59, -0.41, -0.23, -0.04]}, "conductivity_mass_in_electron_masses": {"300 K": [3.5, 3.5, 3.5, 3.9], "600 K": [3.9, 3.9, 3.9, 4.0], "900 K": [4.0, 4.0, 4.0, 4.1]}, "seebeck_mass_in_electron_masses": {"300 K": [5.5, 5.5, 5.5, 5.6], "600 K": [6.0, 6.0, 6.0, 6.2], "900 K": [6.2, 6.2, 6.2, 6.2]}, "highest_power_factor_over_relaxation_time_1e10_W_per_m_K2_s": {"300 K": 14, "600 K": 37, "900 K": 54}, "doping_at_that_power_factor_per_cm3": {"300 K": 1e+21, "600 K": 1e+21, "900 K": 1e+21}, "seebeck_coefficient_at_that_power_factor_microvolt_per_K": {"300 K": 144, "600 K": 230, "900 K": 280}, "gap_of_these_bands_eV": 3.96}, "ground_state": {"method": "r²SCAN", "program": "dft", "energy_above_hull_meV_per_atom": 30, "magnetic_order": "none"}, "notes_on_the_results": {"notes": ["The bands are r²SCAN's, corrected by a fit to HSE06's own levels at 44 k-points. Near the edges the fit misses a point that is left out of it by about 4 meV, on average.", "The bands have a gap of 3.96 eV, against a gap of 2.78 eV in r²SCAN with spin–orbit coupling.", "Within 0.3 eV of their top, the valence bands have maxima at a point near k = (0.12, 1, 0) (2 valleys), at Γ (one valley), at the zone-boundary point k = (0, 1, 0) (one valley, 0.15 eV lower), at the zone-boundary point k = (0, 1, 0) (one valley, 0.18 eV lower) and further off at other points. Here k is in the reciprocal axes of the conventional cell. Valleys with a barrier of under 15 meV between them count as one.", "The highest power factor is sought among the dopings of 10¹⁷ to 10²¹ per cm³ that give the coefficient the carriers' own sign, and leave the Fermi level within 0.5 eV of the gap. At 600 and 900 K it is still rising at one of those limits."]}, "run_times": {"this_property": ["r²SCAN+SOC single point with band energies, 7 runs (12 atoms, 72 k-points): from 8 s (bands at 12 k-points) to 23 s (bands at 96 k-points) on 16 vCPUs (AMD EPYC), summing to 1.7 min.", "Gaussian-process model of a hybrid's correction to the bands, 3 runs: 2 to 3 s each on 4 vCPUs (Intel Xeon), summing to 8 s.", "HSE06+SOC single point with band energies, 2 runs (12 atoms, 36 k-points, light settings): 85 s (bands at 18 k-points) and 86 s (bands at 14 k-points) on 16 vCPUs (AMD EPYC).", "BoltzTraP2, band interpolation and Boltzmann transport (12 atoms, 24 bands, 258 irreducible k-points): 13 s on 4 vCPUs (Intel Xeon).", "BoltzTraP2, band interpolation and search for valleys (12 atoms, 24 bands, 258 irreducible k-points): 5 s on 4 vCPUs (Intel Xeon).", "Together these used 74 vCPU-minutes."]}}